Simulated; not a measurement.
{"formula": "Bi2Te3", "space_group": "R-3m", "property": "the gap and the moments in a hybrid functional", "method": {"name": "a hybrid functional, starting from the crystal as relaxed in r²SCAN+rVV10", "program": "dft", "settings": {"hybrid": "r2SCAN0"}, "run_in": "r²SCAN0", "as_run": ["The DFT code calculated the crystal as relaxed in r²SCAN+rVV10, with no atom moved, in r²SCAN0, which has 25% exact exchange at every range, with the rest of exchange and correlation from r²SCAN."], "in_general": "Bands and any moments are made self-consistent in the hybrid from the ground state's magnetic order, with atoms held and without spin–orbit coupling. The less a crystal screens, the more exact exchange it needs. In our tests against 125 nonmagnetic solids' measured gaps, HSE06 was mostly nearer where PBE0 gave under 5 eV, which averaged 0.5 too wide. PBE0 was nearer above. Beyond 6.5 eV both fell short. The DFT code gives the levels and the moments, and our own scripts find the band edges among them.", "caveats": ["Spin–orbit coupling, which is left out, may narrow or close this gap. In our tests on 266 insulators with bismuth, pooled over methods from PBE and r²SCAN to hybrids and G₀W₀, it took 0.45 eV off the gap in the median, and up to 1.7."]}, "notes": ["The DFT code calculated the crystal as relaxed in r²SCAN+rVV10, with no atom moved, in r²SCAN0, which has 25% exact exchange at every range, with the rest of exchange and correlation from r²SCAN."], "structure": {"cell": {"a": 4.393, "c": 31.47}, "sites": [["Bi", "6c", 0, 0, 0.3982], ["Te", "3a", 0, 0, 0], ["Te", "6c", 0, 0, 0.2141]], "relaxed_in": "r²SCAN+rVV10", "starting_structure": "a measured one from the Crystallography Open Database"}, "values": {"band_gap_by_r²SCAN0_in_eV": 1.55}, "notes_on_the_results": {"notes": ["Band gap (r²SCAN0): 1.55 eV, direct, at Γ. Spin–orbit coupling, which is left out, may narrow or close this gap. In our tests on 266 insulators with bismuth, pooled over methods from PBE and r²SCAN to hybrids and G₀W₀, it took 0.45 eV off the gap in the median, and up to 1.7. r²SCAN+rVV10's own gap is 0.70 eV, and direct."]}, "run_times": {"this_calculation": ["r²SCAN0 single point (5 atoms, 100 k-points): 23 s on 16 vCPUs (Intel Xeon).", "r²SCAN0 single point with band energies (5 atoms, 100 k-points, bands at 6 k-points): 97 s on 16 vCPUs (Intel Xeon).", "Together these used 32 vCPU-minutes."]}}